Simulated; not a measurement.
{"formula": "CdSb2O6", "space_group": "P-31m", "property": "lattice thermal conductivity", "of": {"temperature_K": 300}, "method": {"name": "the phonons' Boltzmann equation with three-phonon, four-phonon and isotope scattering, and wave-like tunnelling between branches, on forces from r²SCAN", "program": "The DFT code, phono3py 4.13 and FourPhonon 1.3, with our own scripts for the force constants", "known_error": "In our test of r²SCAN near 300 K on 44 crystals that are bonded in three dimensions, it lay typically 13% above single crystals' measured values and 50% above polycrystals', and one in ten was off by a factor of 2."}, "notes": ["The crystal is taken as perfectly ordered, and any mixing of its elements on one kind of site, as in a solid solution, would usually lower the conductivity, and greatly if their masses differ widely.", "The conductivity is a mean over directions, for the perfect lattice as it is at 0 K, whether or not that survives to this temperature.", "The force constants were fitted to the forces in 100 randomly displaced supercells, with Born charges found by perturbation theory with r²SCAN.", "The strongest bonds set the cubic forces' share, which says little of a loosely held atom.", "The carriers' medians are weighted by the heat that each mode carries, and that of the free path needn't be the product of the other two. These medians follow whichever modes still carry the heat, so more scattering can raise them.", "The carriers' speed along a direction is only its part that way, and the figures that name no direction are of the mean.", "Branches are counted from the lowest at each wavevector.", "The phonons' mesh has 1,331 wavevectors, and a listed mode's share of the heat is that of all its equivalent wavevectors together. The modes nearest Γ also stand for the longer waves that the mesh misses, so their shares, and those of the lowest frequencies, depend on the mesh.", "Tunnelling between branches is in the conductivity, and is left out of the shares of the heat and of the medians.", "Wavevectors q are in the reciprocal axes of the conventional cell.", "The values leave out spin–orbit coupling.", "The remaining notes are on the crystal's structure and ground state.", "The gap of an oxide of Zn, Cd, In or tetravalent Sn in r²SCAN is often half the real one."], "values": {"conductivity_W_per_m_K": 9.6, "conductivity_by_axis_W_per_m_K": {"a": 12, "b": 12, "c": 5.7}, "isotopically_pure_conductivity_W_per_m_K": 9.7, "conductivity_in_100_nm_grains_W_per_m_K": 6.3, "conductivity_by_axis_within_one_100_nm_grain_W_per_m_K": {"a": 7.5, "b": 7.5, "c": 3.9}, "frequency_below_which_heat_is_carried_in_100_nm_grains_cm-1": {"50%": 87, "90%": 308}, "percent_of_heat_by_the_lowest_three_branches_in_100_nm_grains": 64, "lattice_thermal_diffusivity_mm2_per_s": 4.0, "isochoric_heat_capacity_MJ_per_m3_K": 2.38, "heat_carriers": {"median_free_path_nm": 38, "median_speed_km_per_s": 2.7, "median_lifetime_ps": 15, "percent_of_heat_capacity_that_carries_half_the_heat": 1.9}, "heat_carriers_along_the_best_direction": {"median_speed_km_per_s": 2.3, "median_lifetime_ps": 15, "percent_of_heat_capacity_that_carries_half_the_heat": 1.0}, "heat_carriers_along_the_worst_direction": {"median_speed_km_per_s": 1.6, "median_lifetime_ps": 15, "percent_of_heat_capacity_that_carries_half_the_heat": 1.0}, "frequency_below_which_heat_is_carried_cm-1": {"50%": 74, "90%": 279}, "percent_of_heat_by_frequency_cm-1": {"0 to 50": 31, "50 to 100": 40, "100 to 150": 9, "150 to 200": 7, "200 to 250": 2, "250 to 300": 4, "300 to 350": 4, "over 350": 4}, "percent_of_heat_by_branch": {"1": 18, "2": 27, "3": 30, "4": 1, "5": 1, "6": 1, "7 to 27": 21}, "modes_that_carry_the_most_heat": [{"branch": 3, "at": "q = (1/11, 0, 0)", "equivalent_wavevectors": 6, "frequency_cm-1": 44, "speed_km_per_s": 6.5, "lifetime_ps": 61, "percent_of_heat": 7.8}, {"branch": 3, "at": "q = (1/11, 0, 1/11)", "equivalent_wavevectors": 12, "frequency_cm-1": 50, "speed_km_per_s": 5.8, "lifetime_ps": 28, "percent_of_heat": 4.9}, {"branch": 2, "at": "q = (1/11, 0, 1/11)", "equivalent_wavevectors": 12, "frequency_cm-1": 27, "speed_km_per_s": 2.9, "lifetime_ps": 60, "percent_of_heat": 2.6}, {"branch": 3, "at": "q = (1/11, 1/11, 0)", "equivalent_wavevectors": 6, "frequency_cm-1": 74, "speed_km_per_s": 6.1, "lifetime_ps": 23, "percent_of_heat": 1.9}, {"branch": 2, "at": "q = (1/11, 0, 0)", "equivalent_wavevectors": 6, "frequency_cm-1": 22, "speed_km_per_s": 3.2, "lifetime_ps": 57, "percent_of_heat": 1.8}, {"branch": 2, "at": "q = (2/11, −1/11, 1/11)", "equivalent_wavevectors": 6, "frequency_cm-1": 39, "speed_km_per_s": 3.0, "lifetime_ps": 92, "percent_of_heat": 1.7}, {"branch": 3, "at": "q = (2/11, 0, 1/11)", "equivalent_wavevectors": 12, "frequency_cm-1": 87, "speed_km_per_s": 5.5, "lifetime_ps": 13, "percent_of_heat": 1.6}, {"branch": 3, "at": "q = (1/11, 1/11, 1/11)", "equivalent_wavevectors": 6, "frequency_cm-1": 76, "speed_km_per_s": 5.5, "lifetime_ps": 22, "percent_of_heat": 1.4}], "heat_capacity_weighted_anharmonic_linewidth_percent_of_frequency": 1.1, "cubic_forces_at_classical_thermal_displacements_percent_of_harmonic": 13, "four_phonon_percent_of_heat_carrying_phonons_scattering": 8, "tunnelling_percent_of_conductivity": 2}, "structure": {"cell": {"a": 5.26, "c": 4.827}, "sites": [["Cd", "1a", 0, 0, 0], ["Sb", "2d", "1/3", "2/3", 0.5], ["O", "6k", 0.3657, 0, 0.2764]], "relaxed_in": "r²SCAN", "starting_structure": "a calculated one from the Materials Project"}, "ground_state": {"method": "r²SCAN", "program": "dft", "energy_above_hull_meV_per_atom": 0, "magnetic_order": "none"}, "notes_on_the_results": {"notes": ["The conductivity would be 10% higher without four-phonon scattering, and 1% higher in the relaxation-time approximation.", "Our own correction for the longest sound waves, which phono3py's mesh samples poorly, gives 9% of the conductivity.", "The grains' walls are taken to scatter every phonon. The conductivity in grains includes 0.21 W/(m K) of tunnelling, which was calculated again with the walls' scattering added to the modes' widths. The values by axis within one grain include tunnelling.", "By the fitted force constants, the lowest optical mode at Γ is 120 cm⁻¹, moving the atoms mostly along c, with 69% of its kinetic energy on Cd, 20% on O and 11% on Sb; and the lowest mode of the waves that double the cell, at L, is 66 cm⁻¹, with 59% of its kinetic energy on Cd and 33% on Sb. A mode can be low because its atoms are heavy, so these shares needn't show which atom is held most loosely.", "A separate calculation of its harmonic spectrum, by frozen waves, found no imaginary mode at its own wavevectors."]}, "run_times": {"this_property": ["Drawing of randomly displaced supercells: 1 s on 4 vCPUs (AMD EPYC).", "r²SCAN single point, 90 runs: from 8 s (27 atoms, 9 k-points) to 22 s (27 atoms, 24 k-points) on 4 vCPUs (AMD EPYC), summing to 22 min.", "r²SCAN single point, 14 runs (45 atoms, 12 k-points): 8 to 13 s each on 16 vCPUs (AMD EPYC), summing to 2.3 min.", "r²SCAN DFPT permittivity and Born charges with their ground state (9 atoms, 150 k-points, further k-points of its own for the field's response): 13 s on 16 vCPUs (AMD EPYC).", "phono3py and FourPhonon, phonon Boltzmann transport with three-phonon scattering and randomly sampled four-phonon processes, after a fit of force constants to given forces (9 atoms, 1,331 three-phonon q-points): 4.1 min on 16 vCPUs (AMD EPYC).", "Together these used 3.2 vCPU-hours."]}}